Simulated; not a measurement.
{"film": "amorphous Ga₂O₃", "defect": "one added H", "method": "Plane-wave PAW DFT in VASP 6.6.1, with the potentials In_d, Ga_d_GW, Zn, O and H, at 450 eV, in a periodic amorphous cell of about 72 metal atoms, made self-consistent at the one k-point (¼, ¼, ¼). Each run begins with a rough one in PBEsol, which in a charged cell gives a BRMIX warning, as it starts from neutral atoms. Every run is a single point at a structure that r²SCAN relaxed in our DFT code, in a cell that a learned potential had quenched. A defect's structure is a minimum from a search about one site. It needn't be the lowest there, nor its charge the stable one. The cell has one defect for about 100 O, and a uniform background cancels any charge. Its O are matched to the perfect film's by the least movement, which also names any vacant site, and a distance from the defect is from the nearest of that site and its H. r²SCAN and LAK are meta-GGAs, and HSE06 is a screened hybrid. A quadrupole coupling, as NMR sees it, is C_Q = eQV_zz/h, where V_zz is the largest principal value in size of the electric field gradient at the nucleus, with the atoms at rest and no spin. η is that tensor's asymmetry, from 0 to 1, and near 1 the sign of C_Q means little. Q is 2.85783 for ²H, −25.58 for ¹⁷O, 772 for ¹¹⁵In, 107 for ⁷¹Ga and 122 for ⁶⁷Zn, in mb (Pyykkö, Mol. Phys. 116, 1328, 2018), the last good to 8%. The cores are frozen, so their polarisation is left out. The atoms described are any H, any hydroxyl's O, the nearest metal to any H on metal and, where electrons are trapped, the nearby metal or pair of metals whose spheres gain most s electrons in r²SCAN. Beside an H, those must also match the metals that hold the electrons in our DFT code. If that leaves no O or no metal, the most changed one is added, which is that within 4 Å whose 1s level the defect moves most, up or down. In, Ga and Zn count as bonded to O within 2.65, 2.35 and 2.5 Å, and to H within 2.45, 2.2 and 2.25, and H to O within 1.3.", "film's_making": "The film is modelled by 8 cubic, periodic and stoichiometric cells of 180 atoms, with no surface and no hydrogen of their own. A learned potential cooled each from a melt, at 10 K/ps from 1,900 to 700 K, at no pressure. r²SCAN relaxed the cells to zero pressure, though a cube keeps a shear stress of about 1 GPa, and aged them: it put a vacancy (neutral, and +2) or a proton at each O, or a hydride beside each metal atom, relaxed, undid that and relaxed again, and kept any form that was over 0.04 eV lower with no O–O or metal–metal bond. A wider search can still find lower ones. A sputtered or ALD film isn't made so, and its structure may differ.", "known_errors": "Against PySCF's r²SCAN with all electrons in 11 small molecules, the gradients at In, Ga and Zn were on average 10 to 12% too small with the usual potentials, and 2 to 4% with semicore ones, which free the next s and p shells. With either they were about 4% too small at O, and 3% too large at H. In four cells of amorphous InGaZnO₄, semicore potentials raised In's by 10%, Ga's by 9% and Zn's by 4%. No value here is corrected for that. In five defects' cells with the usual potentials, a cutoff of 600 eV or four k-points moved an element's in r²SCAN by under 1% on average. No larger cell was tried, and no second code has repeated a film.", "lab_check": "Against seven measured couplings of Zn, Ga and O in crystalline oxides and hydroxides, r²SCAN's median miss was 20%, which misses our bar of 15%, LAK's 20% and HSE06's 18%. r²SCAN's were 20 to 26% too small at three Ga, 43% at the one Zn, and up to 17% too large at three O. With semicore potentials, which we tried afterwards, its median miss was 18%. We found none at In or H, or in a film.", "series": "Quadrupole couplings: added H atoms in amorphous Ga₂O₃", "cell": {"name": "cell 6, site 102", "atoms_with_no_defect": "Ga72 O108", "side_Å": 12.91, "film's_density_g/cm³": 5.26}, "charge": "−1", "hydrogen_is": "H on metal", "atoms_within_4_Å_of_the_defect_or_described_below,_by_their_numbers_in_this_cell,_xyz_in_Å": "H 180: 0.00 0.00 0.00; Ga 51: 0.72 -1.21 0.50; O 109: -1.49 1.44 0.16; Ga 4: -0.28 2.17 -1.17; O 112: 0.39 0.97 -2.48; O 178: 1.32 2.42 -0.18; Ga 41: -2.84 0.10 -0.12; O 92: -0.30 -2.65 1.09; O 130: 2.72 0.05 -1.03; O 172: 0.03 1.69 2.37; O 175: 2.00 -1.01 1.94; O 176: 1.58 -2.50 -0.50; O 132: -1.66 -0.68 2.63; Ga 1: -1.92 1.29 2.25; O 139: -2.83 -1.70 0.36; Ga 16: 2.00 -0.10 -2.70; O 142: -2.81 0.01 -1.97; Ga 21: 0.75 3.09 1.46; Ga 13: -1.92 -2.30 1.87; Ga 20: 3.04 1.77 -0.44; Ga 46: 3.29 -1.95 -0.69; O 123: -3.62 0.83 1.40; O 104: -1.68 2.89 -2.17", "about_this_form": ["This form came from a search for H on metal, which usually isn't the lowest at this charge: in r²SCAN a hydroxyl beside a metal–metal bond is often lower."], "nuclei": [{"nucleus": "²H of atom 180", "is": "an H on metal", "neighbours_(and_how_many_O_each_metal_has)": "Ga at 1.49 Å (3 O); nearest O at 2.08 and 2.69 Å", "C_Q_MHz": {"r²SCAN": 0.095, "LAK": 0.099, "HSE06": 0.095}, "η": {"r²SCAN": 0.06, "LAK": 0.07, "HSE06": 0.06}}, {"nucleus": "¹⁷O of atom 123", "is": "the most changed O within 4 Å", "neighbours_(and_how_many_O_each_metal_has)": "Ga at 1.82 Å (4 O), Ga at 1.86 Å (4 O), Ga at 1.95 Å (6 O)", "from_the_defect_Å": 3.97, "in_the_perfect_film": "Ga at 1.88 Å (4 O), Ga at 1.92 Å (5 O), Ga at 1.92 Å (5 O)", "moved_from_there_Å": 0.63, "in_the_perfect_film_in_r²SCAN": {"C_Q_MHz": 6.31, "η": 0.21}, "C_Q_MHz": {"r²SCAN": 5.65, "LAK": 5.3, "HSE06": 5.85}, "η": {"r²SCAN": 0.39, "LAK": 0.38, "HSE06": 0.4}}, {"nucleus": "⁷¹Ga of atom 51", "is": "the nearest metal to an H on metal", "neighbours": "O at 1.85, 1.86 and 1.94 Å; H at 1.49 Å; nearest metal Ga at 2.91 Å", "from_the_defect_Å": 1.49, "in_the_perfect_film": "O at 1.79, 1.88, 1.92 and 1.93 Å; nearest metal Ga at 2.94 Å", "moved_from_there_Å": 0.34, "in_the_perfect_film_in_r²SCAN": {"C_Q_MHz": -30.1, "η": 0.41}, "C_Q_MHz": {"r²SCAN": -46.3, "LAK": -46.3, "HSE06": -47.4}, "η": {"r²SCAN": 0.1, "LAK": 0.09, "HSE06": 0.1}}], "other_atoms_within_4_Å": {"columns": "the atom (and its neighbours), its distance from the defect in Å, C_Q in MHz in the perfect film in r²SCAN, the same here in r²SCAN, LAK and HSE06, and η here in r²SCAN", "rows": ["O 109 (Ga3, was Ga2) 2.08 -5.94 5.84 5.61 6.03 0.75", "Ga 4 (5 O, was 4 O) 2.49 32.6 -20.7 -20.8 -21.4 0.90", "O 112 (Ga3) 2.69 5.64 5.27 4.84 5.51 0.39", "O 178 (Ga3) 2.76 6.76 6.82 6.46 6.98 0.45", "Ga 41 (4 O) 2.85 8.2 32.6 32.8 33.3 0.43", "O 92 (Ga3, was Ga4) 2.88 2.07 4.91 4.56 5.11 0.37", "O 130 (Ga3) 2.91 4.15 5.24 4.95 5.39 0.32", "O 172 (Ga3) 2.91 6.18 5.55 5.19 5.71 0.32", "O 175 (Ga3) 2.96 5.98 6.40 6.03 6.59 0.30", "O 176 (Ga3) 3.00 4.31 3.42 3.14 3.61 0.77", "O 132 (Ga3) 3.18 4.81 5.09 4.69 5.27 0.59", "Ga 1 (6 O, was 5 O) 3.22 22.3 6.8 6.9 7.0 0.47", "O 139 (Ga3) 3.32 5.60 5.91 5.46 6.12 0.39", "Ga 16 (5 O) 3.36 -19.7 -28.3 -28.6 -29.5 0.62", "O 142 (Ga3) 3.43 5.72 5.37 5.10 5.50 0.12", "Ga 21 (4 O) 3.50 -11.4 12.6 12.6 12.9 0.75", "Ga 13 (4 O) 3.53 12.8 -16.8 -17.0 -17.8 0.76", "Ga 20 (4 O) 3.55 13.4 -5.8 -5.7 -5.9 0.55", "Ga 46 (5 O) 3.89 -17.3 -22.2 -22.4 -23.0 0.35", "O 104 (Ga3) 3.99 4.95 5.89 5.51 6.04 0.48"]}, "run_times": ["r²SCAN ground state, with core levels and field gradients, in VASP, 2 runs (180 to 181 atoms): 455 to 647 s each on 16 vCPUs (AMD EPYC, Intel Xeon).", "LAK ground state, with core levels and field gradients, in VASP (181 atoms): 604 s on 16 vCPUs (Intel Xeon).", "HSE06 ground state, with core levels and field gradients, in VASP (181 atoms): 2,441 s on 16 vCPUs (AMD EPYC)."]}